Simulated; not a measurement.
{"formula": "LuAgPb", "space_group": "P-62m", "property": "electron–phonon coupling and superconductivity", "method": {"name": "An attempt at harmonic phonons and their coupling to the electrons by linear response in r²SCAN, without spin–orbit coupling", "program": "dft", "known_error": "In our tests, several metals that have been made had an imaginary phonon in PBEsol, and of the 48 that didn't, three had one in r²SCAN."}, "notes": ["The remaining notes are on the crystal's structure and ground state.", "A real form can lie above another if it is made at high pressure or temperature. DFT can also misrank two forms, as r²SCAN puts rutile above anatase, and hcp Co above bcc."], "caution": "The crystal's structure or ground state is in some doubt; see the notes after the results.", "values": {"electron_phonon_coupling_lambda": null, "superconducting_temperature_K": null}, "structure": {"cell": {"a": 7.399, "c": 4.48}, "sites": [["Lu", "3f", 0.43, 0, 0], ["Ag", "3g", 0.7536, 0, 0.5], ["Pb", "1a", 0, 0, 0], ["Pb", "2d", "1/3", "2/3", 0.5]], "relaxed_in": "r²SCAN", "starting_structure": "a calculated one from the Materials Project"}, "ground_state": {"method": "r²SCAN", "program": "dft", "energy_above_hull_meV_per_atom": 20, "magnetic_order": "none"}, "notes_on_the_results": {"notes": ["No value is given. In r²SCAN it has an imaginary harmonic phonon, of 1.7i meV at q = (0.5, 0, 0.5) in the reciprocal axes of the cell that is given, which is small enough to be an error of the meshes or the functional. In that phonon, Ag has 44% of the atoms' mean square displacement, Pb 33% and Lu 23%. That displacement is 55% in the plane of a and b and 45% along c. Of the mean square motion between Ag and its nearest neighbours (Pb), nearly all is across the bonds. There were 3 runs, in which the phonons' mesh, the k-points and the Fermi surface's mesh stood for supercells of the following widths. At 13, 27 and 81 Å, some phonons came out imaginary between the calculated wavevectors. At 15, 30 and 104 Å, a calculated phonon was imaginary, at 1.7i meV. At 15, 44 and 104 Å, the same happened. Spin–orbit coupling is left out, which may matter with Pb.", "The remaining notes are on the crystal's structure and ground state.", "The crystal lies 20 meV per atom above another structure of this formula, one built by analogy with a form of HoAgPb, in space group P6_3mc."]}, "run_times": {"this_property": ["r²SCAN single point, 2 runs (9 atoms): 9 s (45 k-points) and 36 s (539 k-points) on 4 vCPUs (Intel Xeon).", "r²SCAN relaxation (9 atoms, 225 k-points, 2 steps): 24 s on 4 vCPUs (Intel Xeon).", "r²SCAN DFPT electron–phonon coupling with its ground state, Boltzmann resistivity and Eliashberg equations, completed despite an imaginary phonon, 3 runs (9 atoms): from 18 min (96 k-points, 12-point q-mesh, 2,592-point fine k- and q-mesh) to 28 min (432 k-points, 16-point q-mesh, 5,488-point fine k- and q-mesh) on 60 vCPUs (Intel Xeon), summing to 67 min.", "Together these used 67 vCPU-hours."]}}